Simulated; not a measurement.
{"formula": "Hf2FeCoIr2In2", "space_group": "P-4m2", "property": "Mössbauer parameters", "of": {"nucleus": "193Ir"}, "method": {"name": "r²SCAN", "program": "our DFT code", "known_error": "In our tests its isomer shifts missed 7 measured ones by 0.12 mm/s on average, of a range of 2.5, but none was in an alloy."}, "notes": ["The parameters are for atoms at rest. They are calculated with harder PAW data than usual. Velocities are for the γ ray of 73 keV. The splitting has the sign of eQVzz, for the ground level's tabulated quadrupole moment Q of +751 mb (Stone, IAEA, INDC(NDS)-0833, 2021). A site's number counts its element's sites in the structure's order.", "The hyperfine field rests on the calculated magnetic order, leaves out its orbital and dipolar parts, which can be as large, and isn't given as a value. It has hardly been tested at this nucleus, and may be several times off.", "The isomer shift is against Ir metal, from the density at the nucleus by a straight line that is fitted to the measured shifts of 7 sites. So few sites make the known error itself unsure, and five of them are complex ions, which we calculated in salts of our own choice. We have compared this nucleus's splitting with measurement in only one oxide, where they agreed.", "Spin–orbit coupling is left out, which can move the gradients at and beside Hf, Ir and In. In our tests it moved some heavy elements' by next to nothing, and Bi's in Bi₂Se₃ by over half.", "The gradients are those of the magnetic state, whose order, uneven filling of the orbitals or slight distortion can give a site a gradient or an asymmetry that the structure's symmetry forbids.", "In our repeats, our DFT code's and VASP's largest splittings of this nucleus differed by over a quarter in 8 of 34 crystals.", "The remaining notes are on the crystal's structure and ground state.", "r²SCAN puts the magnetic metals Cr, Fe and Co too low in energy beside many of their compounds, so one that has been made can seem unstable, most of all where that element is among its competing phases.", "r²SCAN can give a metal moments that are too large, or that the real one lacks, and can choose the wrong order."], "caution": "Some of these results are doubtful; see the notes after them.", "structure": {"cell": {"a": 4.544, "c": 6.361}, "sites": [["Hf", "2g", 0, 0.5, 0.251], ["Fe", "1a", 0, 0, 0], ["Co", "1c", 0.5, 0.5, 0.5], ["Ir", "1b", 0.5, 0.5, 0], ["Ir", "1d", 0, 0, 0.5], ["In", "2g", 0, 0.5, 0.7491]], "relaxed_in": "r²SCAN", "starting_structure": "a calculated one from the Open Quantum Materials Database"}, "values": {"sites": {"Ir1": {"isomer_shift_mm_per_s": 0.52, "contact_hyperfine_field_T": null}, "Ir2": {"isomer_shift_mm_per_s": 0.51, "contact_hyperfine_field_T": null}}, "mean_isomer_shift_mm_per_s": 0.52}, "ground_state": {"method": "r²SCAN", "program": "our DFT code", "energy_above_hull_meV_per_atom": 105, "magnetic_order": "ferrimagnetic"}, "notes_on_the_results": {"notes": ["At Ir1, a coarser mesh of k-points changes the quadrupole splitting by 0.01 mm/s.", "At Ir1 the calculation gives a contact hyperfine field of +14.4 T, counted as positive along the crystal's net spin moment.", "At Ir2, a coarser mesh of k-points changes the quadrupole splitting by 0.01 mm/s.", "At Ir2 the calculation gives a contact hyperfine field of −21.9 T, counted as positive along the crystal's net spin moment.", "By Löwdin's projections, Ir1's d orbitals hold 8.10 electrons, and dxy + dx²−y² − (dxz + dyz)/2 − dz² is −0.01, with z along the axis of Vzz; Ir2's d orbitals hold 8.09 electrons, and dxy + dx²−y² − (dxz + dyz)/2 − dz² is 0.00, with z along the axis of Vzz. These counts move charge from anions to cations, so they compare only between sites with like neighbours, and to about 0.03 electron. A positive imbalance makes Vzz more positive, but uneven p orbitals, which aren't counted, often outweigh it.", "The remaining notes are on the crystal's structure and ground state.", "A distortion to a lower symmetry strains the crystal by up to 0.7%, which is averaged out in the structure that is given."]}, "run_times": {"this_property": ["Our DFT code, r²SCAN single point with electric field gradients, 2 runs (16 atoms, spin-polarised, 800 eV cutoff): 9.4 min (320 k-points) and 29 min (686 k-points) on 16 vCPUs (AMD EPYC).", "Our DFT code, r²SCAN single point (16 atoms, 320 k-points, spin-polarised): 2.9 min on 16 vCPUs (AMD EPYC).", "Together these used 11 vCPU-hours."]}}